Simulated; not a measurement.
{"formula": "Au8Ga2Sn", "space_group": "C2/m", "property": "orbital make-up of the electronic states", "method": {"name": "r²SCAN, with Löwdin's projections of the states", "program": "our DFT code", "known_error": "In our tests on 61 crystals, our DFT code and VASP agreed within 0.05 eV on a centre and 1 point on a share nine times in ten, but another choice of orbitals often changes a share by 10 to 60% of itself, and typically moves a centre by 0.1 eV, or by 0.3 for an early metal's d and 0.7 for a metal's p."}, "notes": ["Our DFT code projects the states on free atoms' orbitals, made orthogonal by Löwdin's method, and our own script averages over energy, so counts and shares are approximate.", "A shell's centre is the mean energy of the middle 80% of its filled states, over all its element's atoms, and its marks are the means around their 10% and 90% points. Its count includes its share of the bonds, so a formally empty shell has one too.", "Energies are from the Fermi level, and states are counted down to −12 eV, or −17 for Ga 4s, Ga 4p, Sn 5s and Sn 5p. A shell may have gaps between its marks, so its centre is a mean and needn't be a level. Weight in a distant band can pull a mark far out, and the centre too.", "Densities of states are of both spins, and are converged to about 5%, except beside narrow peaks and in dips. Those at the Fermi level are averaged over about 0.1 eV, so beside a steep edge they take in its tail.", "The rest of the states lies in shells that aren't named, such as most elements' outer s, or in no orbital, as between the atoms. Most metals' empty p shells aren't projected on, so their neighbours' counts and shares take in part of that weight.", "These states are calculated without spin–orbit coupling, which would split Au 5d and Sn 5p."], "structure": {"cell": {"a": 8.47, "b": 10.819, "c": 4.828, "beta": 110.51}, "sites": [["Au", "4g", 0, 0.2608, 0], ["Au", "4i", 0.3407, 0, 0.0586], ["Au", "8j", 0.1805, 0.1356, 0.5444], ["Ga", "4h", 0, 0.3584, 0.5], ["Sn", "2a", 0, 0, 0]], "relaxed_in": "r²SCAN", "starting_structure": "a calculated one from the Alexandria database"}, "values": {"filled_shells": {"Au 5d": {"electrons_per_atom": 9.7, "centre_eV": -4.59, "lower_mark_eV": -6.3, "upper_mark_eV": -2.9}, "Ga 4s": {"electrons_per_atom": 1.4, "centre_eV": -6.8, "lower_mark_eV": -9.5, "upper_mark_eV": -1.1}, "Ga 4p": {"electrons_per_atom": 2.4, "centre_eV": -4.19, "lower_mark_eV": -7.5, "upper_mark_eV": -0.7}, "Sn 5s": {"electrons_per_atom": 1.7, "centre_eV": -7.3, "lower_mark_eV": -9.9, "upper_mark_eV": -1.0}, "Sn 5p": {"electrons_per_atom": 2.8, "centre_eV": -4.09, "lower_mark_eV": -7.0, "upper_mark_eV": -0.7}}, "states_at_the_fermi_level_per_eV_per_atom": 0.3, "mean_states_per_eV_per_atom_in_ranges_from_the_fermi_level": {"−1.5 to 0 eV": 0.33, "−0.3 to 0 eV": 0.31, "0 to 0.3 eV": 0.29, "0 to 1.5 eV": 0.29}, "shares_at_the_fermi_level_percent": {"Ga 4p": 22, "Au 5d": 21, "Sn 5p": 13, "Ga 4s": 8, "Sn 5s": 4, "the rest": 33}, "states_at_the_fermi_level_per_eV_per_atom_of_its_element": {"Au 5d": 0.088, "Ga 4s": 0.13, "Ga 4p": 0.36, "Sn 5s": 0.12, "Sn 5p": 0.41}}, "ground_state": {"method": "r²SCAN", "program": "our DFT code", "energy_above_hull_meV_per_atom": 56, "magnetic_order": "none"}, "notes_on_the_results": {"notes": ["Within 1.5 eV of the Fermi level the density of states, per eV and atom and averaged over about 0.1 eV, is highest (0.37) at −0.95 eV. Within 1.5 eV of the Fermi level it is lowest (0.27) at +0.35 eV."]}, "run_times": {"this_property": ["Our DFT code, r²SCAN single point with density of states (11 atoms, 288 k-points, 1,815-point k-mesh for the density of states): 95 s on 16 vCPUs (Intel Xeon)."]}}